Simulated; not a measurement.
{"formula": "Mo9NiSi6", "space_group": "I-42m", "property": "plasma frequency and Fermi velocity", "method": {"name": "r²SCAN", "program": "The DFT code and BoltzTraP2 26.3.1", "known_error": "In our tests on 28 metals, its plasma frequencies missed the measured ones by 13% in the median and were mostly too high, most of all in the magnets Fe and FeSn, at 1.7 and 2.6 times the measured."}, "notes": ["BoltzTraP2 interpolated the bands from 240 irreducible k-points. The sums over the Fermi surface are at 300 K, without spin–orbit coupling. The plasma frequency is Drude's, unscreened. All electrons are taken to have one mean free path λ, which isn't calculated. Correlations that make electrons heavier are left out."], "values": {"plasma_frequency_eV": 2.16, "rms_fermi_velocity_1e5_m_per_s": 2.15, "resistivity_times_mean_free_path_1e-16_ohm_m2": 25.5, "lowest_plasma_frequency_eV": 1.91, "highest_plasma_frequency_eV": 2.59, "resistivity_times_mean_free_path_along_best_axis_1e-16_ohm_m2": 18.9, "resistivity_times_mean_free_path_along_worst_axis_1e-16_ohm_m2": 31.0}, "structure": {"cell": {"a": 9.54, "c": 4.898}, "sites": [["Mo", "2a", 0, 0, 0], ["Mo", "16j", 0.078, 0.2756, 0.2487], ["Ni", "2b", 0, 0, 0.5], ["Si", "4c", 0, 0.5, 0], ["Si", "8i", 0.1602, 0.1602, 0.7273]], "relaxed_in": "r²SCAN", "starting_structure": "a calculated one from the Materials Project"}, "ground_state": {"method": "r²SCAN", "program": "dft", "energy_above_hull_meV_per_atom": 41, "magnetic_order": "none"}, "notes_on_the_results": {"notes": ["The plasma frequency is 1.91 eV in the ab plane and 2.59 along c, with a root mean square of 2.16. On their own k-mesh, these sums have 0.54 states per eV and atom at the Fermi level.", "The resistivity times λ is 31.0 × 10⁻¹⁶ Ω m² in the ab plane and 18.9 along c, with a harmonic mean of 25.5."]}, "run_times": {"this_property": ["r²SCAN single point with band energies, 5 runs (16 atoms, 192 k-points): from 12 s (bands at 42 k-points) to 70 s (bands at 320 k-points) on 16 vCPUs, summing to 3.2 min.", "BoltzTraP2, band interpolation and Boltzmann transport, 3 runs (16 atoms, 7 bands): from 3 s (42 irreducible k-points) to 3 s (240 irreducible k-points) on 4 vCPUs (Intel Xeon), summing to 9 s.", "Together these used 52 vCPU-minutes."]}}